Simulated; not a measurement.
{"formula": "Bi2TeSe2", "space_group": "R-3m", "property": "vacancy", "of": {"defect": "Bi vacancy", "charge": 0}, "method": {"name": "r²SCAN+rVV10 supercell, relaxed in a fixed cell", "program": "dft", "known_error": "In 25 pure metals the vacancy's energy was 0.3 eV from the measured one on average and up to 1.1 eV off, and five vacancies other than O's in compounds with a gap were 0.2 to 1.1 eV too low; no alloy or metallic compound was checked, and of magnetic compounds only two oxides, whose O vacancies were 0.3 and 0.9 eV too high."}, "notes": ["It is in a supercell of 60 atoms that repeats every 12.7 Å.", "In the compound the chemical potential of Bi is at most its element's, and wherever it is lower, the vacancy costs less by as much.", "A hybrid might put the form with bonded anions lowest, since a functional without exact exchange favours holes that are spread out. HSE with 34.5% exact exchange and spin–orbit coupling puts the Te–Te pair of CdTe's Cd vacancy 0.52 eV under the tetrahedral form (Kavanagh et al., arXiv:2103.00984).", "This functional tends to spread holes that may really be localised, with a distortion and a deep level, and no starting structure was made to localise a single one.", "Only the neutral defect was calculated, though in a crystal with a gap a charged one may cost less.", "The values leave out spin–orbit coupling.", "The remaining notes are on the crystal's structure and ground state.", "The ground state's two gaps alone don't show whether spin–orbit coupling has inverted the bands.", "Without spin–orbit coupling, the gap in r²SCAN+rVV10 of a compound of Pb, Bi or Po can be far wider than the real one, as it is in PbTe and Bi₂Te₃.", "With spin–orbit coupling a gap in r²SCAN+rVV10 is usually too narrow, unless the bands are inverted, so it needn't be nearer the real one than the gap without."], "caution": "Some of these results are doubtful; see the notes after them.", "values": {"formation_energy_with_its_atom_put_in_its_element_eV": 2.89, "the_same_with_no_atom_moved_eV": 3.45, "element_as": "rhombohedral Bi (space group R-3m)", "change_of_net_moment_muB": null}, "structure": {"cell": {"a": 4.236, "c": 29.873}, "sites": [["Bi", "6c", 0, 0, 0.4043], ["Te", "3a", 0, 0, 0], ["Se", "6c", 0, 0, 0.2122]], "relaxed_in": "r²SCAN+rVV10", "starting_structure": "a calculated one from the Materials Project"}, "ground_state": {"method": "r²SCAN+rVV10", "program": "dft", "energy_above_hull_meV_per_atom": 41, "magnetic_order": "none"}, "notes_on_the_results": {"notes": ["Relaxing moves the nearest atoms: 3 Se by 0.12 Å outwards on average; 3 Te by 0.04 Å inwards on average.", "It has no moment in this cell, where both spins share an odd number of electrons equally, though a lone vacancy would have at least one unpaired. The crystal's gap in r²SCAN+rVV10 is 0.99 eV, and the vacancy leaves 3.0 holes in the valence band or near it. Electrons or holes crowd the band of so small a cell, and an estimate of that, 0.41 eV, has been taken off the energy. Even so, the vacancy's energy can lie 0.5 eV from a lone one's.", "A learned potential (PET-OMat) gave DFT its first guess. It also pushed the atoms around this vacancy to look for other minima, and the lowest that it reached in that way led DFT to a higher form. Three further starting structures for DFT had a new bond between two of the vacancy's anions. Those gave no clearly lower form. Also relaxed: the same site from a pushed guess, 0.12 eV higher, but 0.19 eV lower without our estimates for crowded bands (its largest move is Se's 1.13 Å and its shortest new contact is Se–Te at 2.58 Å); the same site from a starting structure with bonded anions, 0.27 eV higher, but 0.13 eV lower without our estimates for crowded bands (its largest move is Se's 1.02 Å and its shortest new contact is Se–Se at 2.28 Å).", "The remaining notes are on the crystal's structure and ground state.", "Another structure of this formula, one from the Materials Project in space group R3m, lies 40 meV per atom below the crystal."]}, "run_times": {"this_property": ["The learned potential PET-OMat, relaxations of a supercell with a vacancy (59 atoms, 1 defect position): 33 s on 16 vCPUs (Intel Xeon).", "r²SCAN+rVV10 relaxation in a fixed cell, 7 runs (9 k-points): from 89 s (60 atoms, 5 steps) to 3.0 min (59 atoms, spin-polarised, 7 steps) on 16 vCPUs (AMD EPYC), summing to 14 min.", "r²SCAN+rVV10 single point, 14 runs (59 atoms): from 46 s (9 k-points) to 3.6 min (3×3×3 k-mesh, spin-polarised) on 16 vCPUs (AMD EPYC), summing to 33 min.", "r²SCAN+rVV10 single point, 2 runs (5 atoms): 9 s (108 k-points) and 16 s (324 k-points) on 4 vCPUs (AMD EPYC).", "Together these used 13 vCPU-hours.", "Its runs, timed or not, include those on the perfect crystal, but not any shared ones behind its element's energy."]}}